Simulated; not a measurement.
{"formula": "Y2Fe3Al", "space_group": "P6_3/mmc", "property": "plasma frequency and Fermi velocity", "method": {"name": "r²SCAN", "program": "The DFT code and BoltzTraP2 26.3.1", "known_error": "In our tests on 28 metals, its plasma frequencies missed the measured ones by 13% in the median and were mostly too high, most of all in the magnets Fe and FeSn, at 1.7 and 2.6 times the measured."}, "notes": ["BoltzTraP2 interpolated the bands from 216 irreducible k-points. The sums over the Fermi surface are at 300 K, without spin–orbit coupling. The plasma frequency is Drude's, unscreened. All electrons are taken to have one mean free path λ, which isn't calculated. Correlations that make electrons heavier are left out.", "These are the figures of the magnetic order that is given, and can change much with that order.", "The remaining notes are on the crystal's structure and ground state.", "r²SCAN puts the magnetic metals Cr, Fe and Co too low in energy beside many of their compounds, so one that has been made can seem unstable, most of all where that element is among its competing phases.", "r²SCAN can give a metal moments that are too large, or that the real one lacks, and can choose the wrong order."], "values": {"plasma_frequency_eV": 2.05, "rms_fermi_velocity_1e5_m_per_s": 2.05, "resistivity_times_mean_free_path_1e-16_ohm_m2": 26.6, "lowest_plasma_frequency_eV": 2.04, "highest_plasma_frequency_eV": 2.06, "resistivity_times_mean_free_path_along_best_axis_1e-16_ohm_m2": 23.7, "resistivity_times_mean_free_path_along_worst_axis_1e-16_ohm_m2": 28.4}, "structure": {"cell": {"a": 5.292, "c": 8.684}, "sites": [["Y", "4f", "1/3", "2/3", 0.0641], ["Fe", "6h", 0.8312, 0.6624, 0.25], ["Al", "2a", 0, 0, 0]], "relaxed_in": "r²SCAN", "starting_structure": "a guess, made by putting other elements into a known structure and scaling its cell"}, "ground_state": {"method": "r²SCAN", "program": "dft", "energy_above_hull_meV_per_atom": 53, "magnetic_order": "antiferromagnetic"}, "notes_on_the_results": {"notes": ["The plasma frequency is 2.04 eV in the ab plane and 2.06 along c, with a root mean square of 2.05. On their own k-mesh, these sums have 0.67 states per eV and atom at the Fermi level.", "The resistivity times λ is 28.4 × 10⁻¹⁶ Ω m² in the ab plane and 23.7 along c, with a harmonic mean of 26.6."]}, "run_times": {"this_property": ["r²SCAN single point with band energies, 5 runs (12 atoms, 600 k-points, spin-polarised): from 19 s (bands at 100 k-points) to 1.9 min (bands at 320 k-points) on 16 vCPUs, summing to 5.5 min.", "BoltzTraP2, band interpolation and Boltzmann transport, 3 runs (12 atoms, 14 bands): from 5 s (48 irreducible k-points) to 5 s (216 irreducible k-points) on 4 vCPUs (AMD EPYC), summing to 15 s.", "Together these used 88 vCPU-minutes."]}}